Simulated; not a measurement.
{"formula": "Pu2Te4O11Cl2", "space_group": "P-1", "property": "refractive index and optical absorption", "method": {"name": "r²SCAN by independent particles, moved to HSE06's gap, without excitons, local fields, phonons or spin–orbit coupling", "program": "dft", "known_error": "We have no test on magnets, and in our tests on 54 other crystals with direct gaps over 1.2 eV, it missed the refractive index measured below the gap by 3% on average."}, "notes": ["Spin–orbit coupling, which is left out, splits a partly filled f shell, and may change the gap and this spectrum markedly.", "The onsets share the error of HSE06's gap. We have no test on such magnets, and in our tests on four magnetic dioxides of actinides HSE06 missed the measured gap by 0.3 eV on average.", "The remaining notes are on the crystal's structure and ground state.", "A partly filled 5f shell has several states in r²SCAN, and a calculation can end in one that is up to 0.1 eV per atom above the lowest, with another gap and another ranking of the magnetic orders.", "r²SCAN puts the filled 5f levels of plutonium too high and the empty ones too low, so the real gap may be much wider than r²SCAN's, as it was by 1.5 to 2 eV in our tests of three dioxides.", "r²SCAN can choose the wrong magnetic order, or give one to a crystal that really has none."], "caution": "The crystal's structure or ground state is in some doubt; see the notes after the results.", "structure": {"cell": {"a": 8.091, "b": 9.66, "c": 10.562, "alpha": 110.47, "beta": 108.2, "gamma": 97.16}, "sites": [["Pu", "2i", 0.122, 0.3764, 0.3804], ["Pu", "2i", 0.3781, 0.1149, 0.1191], ["Te", "2i", -0.003, 0.2689, 0.9954], ["Te", "2i", 0.2027, 0.0359, 0.74], ["Te", "2i", 0.2553, 0.5048, 0.7889], ["Te", "2i", 0.4729, 0.749, 0.4436], ["Cl", "2i", 0.0955, 0.8632, 0.3712], ["Cl", "2i", 0.3543, 0.5933, 0.105], ["O", "2i", 0.057, 0.8432, 0.6762], ["O", "2i", 0.0767, 0.6098, 0.8365], ["O", "2i", 0.1085, 0.497, 0.6044], ["O", "2i", 0.1657, 0.2555, 0.1638], ["O", "2i", 0.1822, 0.9041, 0.0622], ["O", "2i", 0.1574, 0.1337, 0.9128], ["O", "2i", 0.3132, 0.5727, 0.4122], ["O", "2i", 0.3305, 0.3343, 0.5604], ["O", "2i", 0.4023, 0.01, 0.8813], ["O", "2i", 0.4325, 0.6748, 0.836], ["O", "2i", 0.4559, 0.1644, 0.3514]], "relaxed_in": "r²SCAN", "starting_structure": "a measured one from the Crystallography Open Database"}, "values": {"refractive_index_at_long_wavelengths": 2.01, "electronic_permittivity": 4.04, "refractive_index_at_589_nm": 2.07, "refractive_index_at_589_nm_by_polarisation": {"at 19° from b": 1.97, "at 27° from a": 2.09, "at 57° from c": 2.16}, "birefringence_at_long_wavelengths": 0.158, "birefringence_at_589_nm": 0.184, "abbe_number": 19, "onset_of_direct_absorption_at_1_per_μm_eV": 3.09, "onset_above_band_gap_eV": 0.22, "onset_of_direct_absorption_at_10_per_μm_eV": 4.72, "direct_absorption_at_589_nm_per_μm": 0, "efficiency_of_an_ideal_solar_cell_0.5_μm_thick_by_direct_absorption_percent": 3.5}, "ground_state": {"method": "r²SCAN", "program": "dft", "energy_above_hull_meV_per_atom": 0, "magnetic_order": "ferromagnetic", "kind_of_order_is_decided_in_this_method": false}, "notes_on_the_results": {"notes": ["Every transition is moved up by 1.62 eV, which makes the least direct gap 2.96 eV, as in HSE06. The band gap in HSE06 is 2.87 eV, and without phonons nothing is absorbed between the two.", "The transition across r²SCAN's least direct gap, at Γ, is forbidden or nearly so: its Kane energy 2|p|²/m is under 0.01 eV. The first transition at that point whose mean Kane energy is 1 eV or more lies 2.60 eV higher.", "Some polarisation reaches 1 per μm at 3.05 eV, and at 3.31 eV all of them do, a spread of 0.27 eV. The first polarisation lies at 40° from a and the last at 20° from b, 81° apart.", "Up to 10 eV, the mean ε₂, smoothed by 0.1 eV, has a peak of 5.1 at 7.0 eV.", "Sunlight (AM1.5G) offers 2.6 mA/cm² above the band gap of 2.87 eV, of which a film 500 nm thick on a mirror, with no reflection at its front, absorbs 1.5 by direct transitions. With only the radiative loss of a perfect absorber with that gap, a film's efficiency would be 3.5%. That is as uncertain as the absorption near the edge.", "The shift exceeds the gap that it corrects, so the strength of the absorption near the edge is uncertain. Where that absorption is strong, the index is uncertain too, even at long wavelengths. In a magnet one shift for all transitions is crude, and those within an ion's own shell, which colour many such crystals, are missing. Local fields, which are strong in a molecule or a molecular ion, would lower the index most along its bonds, and can halve the birefringence. With Pu, spin–orbit coupling could lower the edge by anything from almost nothing to about 1.2 eV, and no value from this spectrum is corrected for that. If p, d or f levels of Pu and Te form a band edge, spin–orbit coupling mixes them, which can brighten a weak or forbidden transition, though not one that parity forbids, and can shrink the spread between polarisations. r²SCAN misplaces the f levels of Pu, so the transitions from or to them are unreliable.", "The remaining notes are on the crystal's structure and ground state.", "The ground state's moments on plutonium are the spins alone, without the orbital moments that spin–orbit coupling brings. The real moments on plutonium, and their order, may be quite different, or they may vanish.", "The magnetic order is undecided, since the lowest states are too close to rank with confidence.", "The gap depends on the order: in r²SCAN and on the same k-points, another state, with opposed spins and no net moment, has a gap that is 0.12 eV wider."]}, "run_times": {"this_property": ["HSE06 single point with band energies, 2 runs (38 atoms, 12 k-points, bands at 7 k-points, spin-polarised): 20 to 38 min each on 32 vCPUs (AMD EPYC).", "PBEsol+U single point, with its SCF unconverged, 2 runs (38 atoms, 8 k-points, spin-polarised): 7.4 to 14 min each on 4 vCPUs (AMD EPYC).", "PBEsol+U single point (38 atoms, 8 k-points, spin-polarised): 3.3 min on 16 vCPUs (AMD EPYC).", "PBEsol+U search for the lowest filling of the orbitals, with its SCF unconverged (38 atoms, 8 k-points, spin-polarised, light settings): 4.7 min on 4 vCPUs (AMD EPYC).", "r²SCAN single point with independent-particle optics, 2 runs (38 atoms, 96 k-points, spin-polarised): 14 min (1 k-point for the optics, 100 empty bands) and 71 min (186 empty bands, k·p interpolation between the k-points) on 16 vCPUs (AMD EPYC).", "Together these used 57 vCPU-hours."]}}